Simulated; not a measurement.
{"formula": "RhSi3As2", "space_group": "P1", "property": "band gap under pressure", "method": {"name": "r²SCAN, from cells of slightly less and more volume with the shape and atoms relaxed, at 0 K", "program": "dft", "known_error": "In our tests of r²SCAN on nine mostly stiff crystals without moments, the gap's dE/d ln V was on average 1.0 eV from the measured one and its dE/dP 7 meV per GPa, though a soft crystal's error per GPa can be many times that."}, "values": {"gap_slope_with_pressure_meV_per_GPa": 28.3, "gap_slope_with_log_volume_eV": -3.17, "least_direct_gap_slope_with_log_volume_eV": -2.22, "hydrostatic_bulk_modulus_GPa": 112}, "structure": {"cell": {"a": 5.244, "b": 5.693, "c": 7.748, "alpha": 95.5, "beta": 92.98, "gamma": 109.57}, "sites": [["Rh", "1a", 0, 0, 0], ["Rh", "1a", 0.1199, 0.2447, 0.3812], ["Si", "1a", 0.1827, 0.7357, 0.8247], ["Si", "1a", 0.3384, 0.0161, 0.2134], ["Si", "1a", 0.4621, 0.2827, 0.6188], ["Si", "1a", 0.7131, 0.6145, 0.0749], ["Si", "1a", 0.7811, 0.2516, 0.1603], ["Si", "1a", 0.8212, 0.8881, 0.4824], ["As", "1a", 0.3144, 0.3939, 0.889], ["As", "1a", 0.4284, 0.6604, 0.2974], ["As", "1a", 0.6249, 0.9789, 0.7437], ["As", "1a", 0.9144, 0.5305, 0.5597]], "relaxed_in": "r²SCAN", "starting_structure": "a calculated one from the Alexandria database"}, "ground_state": {"method": "r²SCAN", "program": "dft", "energy_above_hull_meV_per_atom": 77, "band_gap_eV": 0.56, "magnetic_order": "none"}, "notes_on_the_results": {"notes": ["With 2% less and more volume (steps of 0.02 in ln V), and the shape and atoms relaxed, the pressure changes by +2.35 and −2.13 GPa, which is a bulk modulus of 112 GPa. Each 1% of volume changes a by 0.25%, b by 0.28% and c by 0.43%, and the angles too.", "The r²SCAN gap changes by +64 meV when squeezed and by −62 meV when stretched, so dE/d ln V is −3.17 eV and dE/dP is 28.3 meV per GPa.", "The least direct gap changes by +45 meV when squeezed and by −44 meV when stretched, so its dE/d ln V is −2.22 eV and its dE/dP is 19.8 meV per GPa.", "The remaining notes are on the crystal's structure and ground state.", "At its size, the gap in r²SCAN is typically 20 to 40% too narrow, by our tests, and can be under half the real one."]}, "run_times": {"this_property": ["r²SCAN relaxation in a fixed cell, 9 runs (12 atoms, 196 k-points): from 33 s (3 steps) to 65 s (5 steps) on 16 vCPUs (AMD EPYC), summing to 7.1 min.", "r²SCAN single point with band energies, 3 runs (12 atoms, 120 k-points): from 13 s (bands at 69 k-points) to 17 s (bands at 99 k-points) on 16 vCPUs (AMD EPYC), summing to 45 s.", "Together these used 2.1 vCPU-hours."]}}